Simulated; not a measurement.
{"molecule": "IrCp(SMe2)", "what": "The cross section and rate for the ionisation of (cyclopentadienyl)(dimethyl sulfide)iridium by electrons, with its polarisability, in the gas", "formula": "C7H11IrS", "ligands": {"Cp": "cyclopentadienyl", "SMe2": "dimethyl sulfide"}, "about": "Each species is calculated as one molecule in vacuum, in its lowest form found. Molecules are chosen to fill series, and some have never been made.", "series": ["The ions of MCp(SMe2), in the gas", "The ions of IrCpL (L neutral), in the gas"], "method": {"structure": "The lowest form found of the neutral, a singlet, from starts that the learned potential OrbMol-v2 proposed. It was relaxed in ωB97X-D3(BJ), in PySCF.", "cross_section": "The binary-encounter-Bethe (BEB) model of Kim and Rudd (Phys. Rev. A 50, 3954), a formula with no fitted constant, on the binding and kinetic energies of Hartree–Fock orbitals from PySCF 2.15.1. Those are in def2-TZVP. The level with the largest share (97%) of the orbital that ωB97X-D3(BJ)'s ion lacks is moved to ωB97M-V's vertical ionisation energy, as is any that lies above that, and the others keep Hartree–Fock's energies, which are often too deep. The rates depend strongly on those levels, so they're rougher than the peak. It's the total over all the ions that a collision gives, but leaves out excitation followed by autoionisation. Orbitals of like energies are listed together. Atoms beyond Ne have that basis uncontracted, and SBKJC core potentials, after Huo and Kim (Chem. Phys. Lett. 319, 576). Ionisation from those cores is left out.", "on_G₀W₀'s_levels": "The same sum, on ωB97X-D3(BJ)'s orbitals in that basis, with their binding energies from PySCF's G₀W₀ (density-fitted, by analytic continuation), and with no level moved. Each estimates a band of the photoelectron spectrum, without spin–orbit coupling, though beyond about 20 eV a real band often breaks up into satellites. Levels that DFT puts deeper than 40 eV only keep DFT's energies, and are marked so. A level's make-up is Löwdin's, in the free atoms' orbitals.", "dipole_and_polarisability": "ωB97M-V without its VV10 term, in PySCF, with all electrons in x2c-TZVPPall and diffuse functions. The polarisability is the electronic part alone, from the dipole in small static fields."}, "checks_against_measurements": ["On 1 measured peak cross section of a transition metal's compound, BEB on Hartree–Fock's levels is off by 0.30 Å² (2.0%), but that is too few to judge. BEB on G₀W₀'s levels is off by 9.7%.", "The rates, and the cross sections away from the peak, aren't checked.", "On 23 measured first photoelectron bands of transition metals' compounds (mostly closed shells), G₀W₀ is off by a mean of 0.25 eV (2.6%) and at most 0.7 eV, which passes the limit of 5% that was set beforehand. Their deeper levels aren't checked.", "On 16 measured polarisabilities (of hydrides, halides, three metallocenes and OsO4), ωB97M-V is off by a mean of 0.31 Å³ (3.6%), which passes the limit of 6% that was set beforehand, as do its trends. It had no case like this one, so this counts as unchecked."], "doubts": ["Some of these results are doubtful; see the notes after them."], "vertical_ionisation_energy_eV": {"ωB97M-V": 6.2, "PBE0-D3(BJ)": 6.13, "r²SCAN-D4": 6.11, "B2GP-PLYP-D3(BJ)": 6.22}, "Hartree–Fock_orbitals_[binding_eV,kinetic_eV,electrons]": [[6.3, 37.6, 2, "moved to the ionisation energy"], [8.4, 47.3, 2], [9.0, 53.0, 2], [9.2, 49.1, 2], [9.4, 33.6, 2], [10.8, 41.2, 2], [11.1, 29.7, 2], [13.6, 29.6, 2], [13.9, 29.5, 2], [14.2, 36.4, 4], [14.9, 33.7, 2], [15.4, 29.7, 6], [16.1, 26.3, 2], [16.8, 24.1, 4], [19.3, 26.5, 2], [20.0, 35.7, 4], [22.9, 26.4, 2], [26.0, 34.2, 2], [26.1, 41.2, 4], [29.5, 22.1, 2], [31.9, 37.8, 2], [65.0, 59.9, 6], [112.4, 45.6, 2], [305.9, 435.9, 14]], "BEB_cross_section_Å²": {"8 eV": 0.667, "10 eV": 1.89, "12 eV": 3.75, "15 eV": 6.66, "20 eV": 12.3, "30 eV": 20.4, "50 eV": 26.8, "70 eV": 27.9, "100 eV": 26.9, "200 eV": 21.1, "500 eV": 12.3, "1000 eV": 7.41}, "its_peak": {"eV": 70, "Å²": 27.9}, "BEB_rate_coefficient_for_Maxwellian_electrons_m³_per_s": {"kT = 2 eV": {"value": 2.4e-15, "with_the_methods'_highest_and_lowest_ionisation_energies": [2.3e-15, 2.5e-15]}, "kT = 3 eV": {"value": 1.2e-14, "with_the_methods'_highest_and_lowest_ionisation_energies": [1.2e-14, 1.2e-14]}, "kT = 5 eV": {"value": 5.3e-14, "with_the_methods'_highest_and_lowest_ionisation_energies": [5.3e-14, 5.4e-14]}, "kT = 10 eV": {"value": 2.2e-13, "with_the_methods'_highest_and_lowest_ionisation_energies": [2.2e-13, 2.2e-13]}}, "on_G₀W₀'s_levels": {"G₀W₀_levels_[binding_eV,kinetic_eV,electrons,make-up]": [[6.0, 40.0, 2, "51% C 2p, 34% Ir 5d"], [7.0, 47.7, 2, "72% Ir 5d"], [7.1, 53.9, 2, "90% Ir 5d"], [7.5, 50.3, 2, "79% Ir 5d"], [9.0, 27.1, 2, "49% S 3p, 41% C 2p"], [9.8, 40.8, 2, "59% C 2p, 36% Ir 5d"], [10.5, 35.2, 2, "37% C 2p, 30% Ir 5d"], [12.4, 31.3, 2, "60% C 2p"], [12.9, 30.3, 2, "55% C 2p, 22% H 1s"], [12.9, 36.5, 4, "76% C 2p"], [13.6, 34.5, 2, "64% C 2p, 26% H 1s"], [13.9, 28.6, 2, "65% C 2p"], [14.0, 33.6, 2, "66% C 2p, 26% H 1s"], [14.4, 27.6, 2, "60% C 2p, 37% H 1s"], [14.8, 26.4, 2, "51% C 2p, 23% H 1s"], [15.4, 24.2, 4, "52% C 2p, 25% H 1s"], [17.4, 26.9, 2, "52% C 2p, 29% H 1s"], [17.7, 36.6, 4, "48% C 2p, 26% C 2s"], [20.1, 27.6, 2, "27% S 3s, 23% H 1s"], [22.3, 41.9, 4, "55% C 2s, 28% C 2p"], [22.8, 35.6, 2, "53% C 2s, 34% H 1s"], [25.2, 21.8, 2, "38% S 3s, 31% C 2s"], [26.8, 38.2, 2, "60% C 2s, 25% C 2p"], [57.8, 60.7, 4, "99% Ir 5p", "DFT's"], [59.1, 59.9, 2, "97% Ir 5p", "DFT's"], [101.4, 46.7, 2, "97% Ir 5s", "DFT's"], [279.9, 435.5, 14, "99% C 1s", "DFT's"]], "BEB_cross_section_Å²": {"8 eV": 1.24, "10 eV": 3.41, "12 eV": 5.86, "15 eV": 9.83, "20 eV": 16.8, "30 eV": 26.0, "50 eV": 32.6, "70 eV": 33.4, "100 eV": 31.7, "200 eV": 24.5, "500 eV": 14.1, "1000 eV": 8.47}, "its_peak": {"eV": 66, "Å²": 33.4}, "BEB_rate_coefficient_for_Maxwellian_electrons_m³_per_s": {"kT = 2 eV": 3.9e-15, "kT = 3 eV": 1.8e-14, "kT = 5 eV": 7.5e-14, "kT = 10 eV": 2.9e-13}, "agreement": "Its first level, at 6.04 eV, is 3% below ωB97M-V's vertical ionisation energy without its spin–orbit shift. Its peak is 20% above that on Hartree–Fock's levels, and its rate at kT = 3 eV is 54% above theirs."}, "in_ωB97M-V": {"dipole_moment_D": 2.53, "mean_polarisability_Å³": 22.5}, "atoms_in_ωB97X-D3(BJ)_Å": "Ir 0.000 0.000 0.000; C 1.271 -0.504 1.778; C 1.093 0.890 1.737; C -0.338 1.156 1.804; C -1.035 -0.070 1.996; C -0.054 -1.103 1.836; H 2.215 -1.045 1.732; H 1.873 1.645 1.649; H -0.786 2.150 1.798; H -2.105 -0.202 2.146; H -0.251 -2.174 1.874; C -1.621 -0.361 -3.130; S -0.172 -0.145 -2.074; C 1.081 -0.232 -3.372; H -2.497 -0.324 -2.472; H -1.573 -1.333 -3.642; H -1.672 0.449 -3.874; H 2.052 -0.108 -2.879; H 1.036 -1.208 -3.877; H 0.924 0.573 -4.106", "notes_on_the_results": {"doubts": ["The triplet of IrCp(SMe2) lies too close to its singlet to be sure of its spin."]}, "run_times": ["ωB97X-D3(BJ) relaxations of a neutral species, with its vibrations, and its single points in four functionals and with spin–orbit coupling, and its ions at that structure, its Hartree–Fock orbitals and its dipole in small fields, in PySCF (20 atoms): 2,346 s on 16 vCPUs (AMD EPYC).", "ωB97X-D3(BJ) single points of a neutral and its cation, with the neutral's Hartree–Fock orbitals and G0W0 levels, in PySCF (20 atoms): 236 s on 16 vCPUs (Intel Xeon)."]}